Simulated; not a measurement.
{"formula": "EuPt4Ge12", "space_group": "Im-3", "property": "Mössbauer parameters", "of": {"nucleus": "151Eu"}, "method": {"name": "r²SCAN", "program": "dft", "known_error": "In our tests its isomer shifts missed 26 measured ones by 1.3 mm/s on average, of a range of 14."}, "notes": ["The parameters are for atoms at rest. Velocities are for the γ ray of 21.54 keV. The coupling is eQVzz, for the ground level's tabulated quadrupole moment Q of +903 mb (Stone, IAEA, INDC(NDS)-0833, 2021).", "The isomer shift is against EuF₃, from the density at the nucleus by a straight line that is fitted to the measured shifts of 26 sites. It spreads the shifts of Eu(II) about half as widely again as they are measured. For Eu(III) it has held only in oxides and a fluoride. Beside Cl and Br, r²SCAN left that ion partly divalent, and its shift 4 mm/s too low. We haven't compared this nucleus's calculated couplings with measured ones.", "Spin–orbit coupling is left out, which can move the gradients at and beside Eu and Pt. In our tests it moved some heavy elements' by next to nothing, and Bi's in Bi₂Se₃ by over half.", "The gradients are those of the magnetic state, whose order, uneven filling of the orbitals or slight distortion can give a site a gradient or an asymmetry that the structure's symmetry forbids.", "In a metal, Eu that is really trivalent or of intermediate valence can come out too nearly divalent, with a shift that is several mm/s too low.", "The remaining notes are on the crystal's structure and ground state.", "r²SCAN puts Eu's filled 4f levels too high, which narrows the gap of a compound of divalent Eu or closes it, and its volume can be 5% too small.", "r²SCAN can choose the wrong magnetic order in a metal."], "caution": "Some of these results are doubtful; see the notes after them.", "values": {"sites": {"Eu": {"isomer_shift_mm_per_s": -11.3, "quadrupole_coupling_mm_per_s": -0.09}}}, "structure": {"cell": {"a": 8.66}, "sites": [["Eu", "2a", 0, 0, 0], ["Pt", "8c", 0.25, 0.25, 0.25], ["Ge", "24g", 0, 0.1499, 0.3541]], "relaxed_in": "r²SCAN", "starting_structure": "a calculated one from the Materials Project"}, "ground_state": {"method": "r²SCAN", "program": "dft", "energy_above_hull_meV_per_atom": 24, "magnetic_order": "antiferromagnetic"}, "notes_on_the_results": {"notes": ["At Eu, a coarser mesh of k-points changes the quadrupole coupling by 0.09 mm/s.", "So its gradient, in 10²¹ V/m², isn't given as a value: Vzz = −0.070 at 24° to its shortest bond (to Ge) and η = 0.42.", "No hyperfine field is given, since in our tests at Eu and Gd its contact part was 3 to 8 times the whole measured field.", "The structure's symmetry would allow no gradient at Eu, but the magnetic order, or a distortion too slight to be shown, breaks that symmetry.", "The remaining notes are on the crystal's structure and ground state.", "A non-collinear magnetic order, of which none was calculated, is likely to be lower."]}, "run_times": {"this_property": ["r²SCAN single point with electric field gradients (34 atoms, 144 k-points, spin-polarised): 33 min on 32 vCPUs (Intel Xeon).", "r²SCAN single point with electric field gradients, 2 runs (34 atoms, spin-polarised): 4.6 min (96 k-points) and 7.8 min (144 k-points) on 16 vCPUs (AMD EPYC).", "r²SCAN single point with electric field gradients, with its SCF unconverged (34 atoms, 96 k-points, spin-polarised): 12 min on 16 vCPUs (AMD EPYC).", "Together these used 24 vCPU-hours."]}}